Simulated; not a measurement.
{"pair": "Cr–Sb", "atomic_numbers": [24, 51], "series": ["Short-range repulsion between Cr and another atom", "Short-range repulsion between Sb and another atom"], "about": "The energy of two neutral atoms as they're pushed together, over that of the separate atoms in the same method. It sets how an ion scatters and slows in plasma etching, sputtering and implantation. Each value is that of the lowest electronic state found with the nuclei at rest. A real collision can be too fast to stay in that state, and can eject electrons, and in a solid the neighbours change the last few eV.", "method": "All-electron calculations in PySCF, spin-unrestricted, with scalar relativity (spin-free X2C), Gaussian nuclei, density fitting and no spin–orbit coupling. The basis is Dyall's uncontracted all-electron triple-zeta one, to which we added even-tempered diffuse functions, and d and f functions in its gaps. It has no counterpoise correction. Of the functionals, r²SCAN is the main one, and only ωB97M-V has a term for dispersion.", "search": "At each distance r²SCAN searched the spins and the numbers of filled σ, π, δ and φ orbitals, in the like double-zeta basis, with real orbitals and the symmetry C2v. It moved one electron at a time, tried the neighbouring distances' configurations and orbitals, and tried opposite spins on the two atoms. The other methods ranked up to twelve of its configurations within 2 eV of its lowest, in that basis. Its own lowest few and each of theirs were then run in the triple-zeta basis, where each method gives its lowest. They all start from r²SCAN's orbitals, so they can miss a state that it puts higher or lacks, as where Hartree–Fock would part the two spins further, or slide into another of the same symmetry. No solution's stability was tested, so one may be a saddle point, and too high. For each free atom, up to eight within 2 eV were run in every method. A d-block atom was also run from every high-spin filling of its s and d orbitals, and of their hybrids. Under about 100 eV, Hartree–Fock then made a like search of its own for the pair, and gives the lower of its two results. MP2 and CCSD(T) weren't run on that search's states.", "correlated_methods": "CCSD(T) is unrestricted MP2 in the triple-zeta basis, plus the difference between CCSD(T) and MP2 in the double-zeta one, without its highest empty orbitals. For the pair it's the lowest over the configurations that are lowest in r²SCAN, ωB97M-V or MP2. A run with an amplitude over 0.6 has broken down, and isn't counted, for the pair or for an atom. CCSD(T) also needs the same Hartree–Fock determinant in both bases. So under 100 eV it isn't given where a jump in the difference between their MP2 correlation energies suggests otherwise, as at about 0.2% of points. MP2 and CCSD(T) correlate the outer 27 of the 75 electrons, and are given only at distances where a gap still lies between those and the rest. In MP2 tests of four heavy pairs that freeze shallow shells, that raised the repulsion by up to 4% at 20 to 110 eV, and by up to 16% at a few eV.", "formulas": "ZBL, Kr–C and Molière aren't calculations of this pair. They're the general screened Coulomb formulas that simulators of sputtering and implantation use, with the last two on Firsov's screening length, as in SDTrimSP's manual (Mutzke et al., report IPP 2019-02).", "numerical_checks": "A sample of 89 pairs was searched again, about twice as widely. Atoms with open d shells are the hardest to search, and there is one such atom in 39 of those pairs, and two in 14. Of the sample's 1845 distances, the second search was over 0.05 eV lower at 5 (at worst by 0.08 eV, for Mg–La at 2.2 Å, or 4% of its energy of 2.11 eV), and the first at 4 (at worst by 0.12 eV, for Br–Zr at 2 Å, or 7.1% of its energy of -1.67 eV). At 24 test geometries of 12 pairs, a much finer grid, exact integrals on the same density, and dropping fewer nearly dependent functions each moved r²SCAN's repulsion by at most 0.004 eV, and at most 0.7%.", "lab_check": "This sort of pair hasn't been checked against measurements, which we have only for pairs of noble gases. Pairs of noble gases missed our check against 26 curves of 14 pairs, which were fitted to the scattering of fast beams between 1954 and 1974, and mostly come from one review (Leonas, Sov. Phys. Usp. 15, 266 (1973)). At the middles of those curves, from 0.4 to 78 eV, r²SCAN's closest approach is off by a mean 5.4% (the mark was 5%, the signed mean is +3.7% and the worst 13%), CCSD(T)'s by 5.4% and the ZBL formula's by 9.7%. In its changes between pairs, of a mean 0.61 Å, r²SCAN is off by 21% (the mark was a third), with the right sign in 219 of the 222 over 0.1 Å.", "free_atoms_in_r²SCAN": {"Cr": {"spin": 6, "highest_filled_level_eV": -3.82}, "Sb": {"spin": 3, "highest_filled_level_eV": -5.83}}, "energies_eV": [{"distance_Å": 0.3, "r²SCAN": 7861.0, "LDA": 7839.6, "PBE0": 7856.8, "ωB97M-V": 7860.8, "Hartree–Fock": 7873.3, "ZBL": 7941.4, "Kr–C": 7703.0, "Molière": 8066.2}, {"distance_Å": 0.35, "r²SCAN": 5303.3, "LDA": 5285.1, "PBE0": 5299.7, "ωB97M-V": 5302.8, "Hartree–Fock": 5313.4, "ZBL": 5351.2, "Kr–C": 5199.1, "Molière": 5679.8}, {"distance_Å": 0.4, "r²SCAN": 3717.7, "LDA": 3701.6, "PBE0": 3714.5, "ωB97M-V": 3717.3, "Hartree–Fock": 3726.5, "ZBL": 3730.2, "Kr–C": 3621.2, "Molière": 4127.3}, {"distance_Å": 0.45, "r²SCAN": 2694.4, "LDA": 2680.7, "PBE0": 2692.2, "ωB97M-V": 2694.9, "Hartree–Fock": 2704.1, "ZBL": 2671.9, "Kr–C": 2586.7, "Molière": 3067.6}, {"distance_Å": 0.5, "r²SCAN": 1983.7, "LDA": 1971.7, "PBE0": 1981.9, "ωB97M-V": 1983.9, "Hartree–Fock": 1993.3, "ZBL": 1956.8, "Kr–C": 1886.9, "Molière": 2318.2}, {"distance_Å": 0.6, "r²SCAN": 1074.2, "LDA": 1065.1, "PBE0": 1072.9, "ωB97M-V": 1074.6, "Hartree–Fock": 1082.3, "ZBL": 1105.7, "Kr–C": 1056.2, "Molière": 1371.2}, {"distance_Å": 0.7, "r²SCAN": 619.5, "LDA": 612.3, "PBE0": 618.8, "ωB97M-V": 620.1, "Hartree–Fock": 627.9, "ZBL": 658.3, "Kr–C": 623.0, "Molière": 837.6}, {"distance_Å": 0.8, "r²SCAN": 384.5, "LDA": 378.6, "PBE0": 384.2, "ωB97M-V": 385.2, "Hartree–Fock": 392.9, "ZBL": 407.5, "Kr–C": 382.0, "Molière": 523.1}, {"distance_Å": 0.9, "r²SCAN": 251.2, "LDA": 246.1, "PBE0": 250.9, "ωB97M-V": 251.5, "Hartree–Fock": 259.0, "ZBL": 260.0, "Kr–C": 241.2, "Molière": 332.1}, {"distance_Å": 1.0, "r²SCAN": 166.8, "LDA": 162.0, "PBE0": 166.6, "ωB97M-V": 167.0, "Hartree–Fock": 174.8, "MP2": 166.9, "CCSD(T)": 168.2, "ZBL": 170.0, "Kr–C": 155.7, "Molière": 213.5}, {"distance_Å": 1.1, "r²SCAN": 110.7, "LDA": 106.0, "PBE0": 110.7, "ωB97M-V": 110.7, "Hartree–Fock": 117.4, "MP2": 111.1, "CCSD(T)": 111.7, "ZBL": 113.6, "Kr–C": 102.2, "Molière": 138.6}, {"distance_Å": 1.2, "r²SCAN": 72.55, "LDA": 69.07, "PBE0": 72.79, "ωB97M-V": 72.93, "Hartree–Fock": 78.21, "MP2": 71.54, "CCSD(T)": 73.19, "ZBL": 77.36, "Kr–C": 67.92, "Molière": 90.77}, {"distance_Å": 1.3, "r²SCAN": 47.6, "LDA": 44.7, "PBE0": 47.86, "ωB97M-V": 47.88, "Hartree–Fock": 52.28, "MP2": 48.04, "CCSD(T)": 47.98, "ZBL": 53.59, "Kr–C": 45.61, "Molière": 59.85}, {"distance_Å": 1.4, "r²SCAN": 31.22, "LDA": 28.65, "PBE0": 31.55, "ωB97M-V": 31.66, "Hartree–Fock": 35.26, "MP2": 31.86, "CCSD(T)": 31.57, "ZBL": 37.71, "Kr–C": 30.87, "Molière": 39.7}, {"distance_Å": 1.5, "r²SCAN": 20.38, "LDA": 17.99, "PBE0": 20.71, "ωB97M-V": 20.7, "Hartree–Fock": 24.15, "MP2": 21.03, "CCSD(T)": 20.51, "ZBL": 26.92, "Kr–C": 21.04, "Molière": 26.47}, {"distance_Å": 1.6, "r²SCAN": 13.14, "LDA": 10.87, "PBE0": 13.4, "ωB97M-V": 13.31, "Hartree–Fock": 16.76, "MP2": 13.74, "CCSD(T)": 13.12, "ZBL": 19.47, "Kr–C": 14.41, "Molière": 17.73}, {"distance_Å": 1.8, "r²SCAN": 4.545, "LDA": 2.584, "PBE0": 4.828, "ωB97M-V": 4.793, "Hartree–Fock": 8.102, "MP2": 5.18, "CCSD(T)": 4.597, "ZBL": 10.55, "Kr–C": 6.853, "Molière": 8.041}, {"distance_Å": 2.0, "r²SCAN": 0.638, "LDA": -0.97, "PBE0": 0.885, "ωB97M-V": 0.863, "Hartree–Fock": 3.632, "MP2": 1.218, "CCSD(T)": 0.73, "ZBL": 5.947, "Kr–C": 3.303, "Molière": 3.693}, {"distance_Å": 2.2, "r²SCAN": -1.014, "LDA": -2.279, "PBE0": -0.816, "ωB97M-V": -0.84, "Hartree–Fock": 1.41, "MP2": -0.483, "CCSD(T)": -0.87, "ZBL": 3.458, "Kr–C": 1.609, "Molière": 1.713}, {"distance_Å": 2.4, "r²SCAN": -1.595, "LDA": -2.58, "PBE0": -1.442, "ωB97M-V": -1.463, "Hartree–Fock": 0.346, "MP2": -1.115, "CCSD(T)": -1.415, "ZBL": 2.061, "Kr–C": 0.791, "Molière": 0.801}], "closest_approach": {"about": "The turning point of a head-on collision with that energy in the centre-of-mass frame, by interpolating each method's energies.", "values": [{"energy_eV": 1, "distance_Å": {"r²SCAN": 1.972, "LDA": 1.868, "PBE0": 1.991, "ωB97M-V": 1.989, "Hartree–Fock": 2.257, "MP2": 2.018, "CCSD(T)": 1.978, "ZBL": 2.692, "Kr–C": 2.334, "Molière": 2.342}, "formulas'_errors_in_%_of_r²SCAN's_distance": {"ZBL": 36.5, "Kr–C": 18.3, "Molière": 18.7}, "of_the_methods_but_Hartree–Fock": {"spread_in_%_of_r²SCAN's_distance": 7.6, "against_ZBL": "all stop the atoms closer together"}}, {"energy_eV": 3, "distance_Å": {"r²SCAN": 1.861, "LDA": 1.784, "PBE0": 1.873, "ωB97M-V": 1.872, "Hartree–Fock": 2.044, "MP2": 1.89, "CCSD(T)": 1.864, "ZBL": 2.254, "Kr–C": 2.027, "Molière": 2.054}, "formulas'_errors_in_%_of_r²SCAN's_distance": {"ZBL": 21.1, "Kr–C": 8.9, "Molière": 10.4}, "of_the_methods_but_Hartree–Fock": {"spread_in_%_of_r²SCAN's_distance": 5.7, "against_ZBL": "all stop the atoms closer together"}}, {"energy_eV": 10, "distance_Å": {"r²SCAN": 1.657, "LDA": 1.615, "PBE0": 1.662, "ωB97M-V": 1.661, "Hartree–Fock": 1.743, "MP2": 1.67, "CCSD(T)": 1.656, "ZBL": 1.818, "Kr–C": 1.698, "Molière": 1.744}, "formulas'_errors_in_%_of_r²SCAN's_distance": {"ZBL": 9.7, "Kr–C": 2.5, "Molière": 5.3}, "of_the_methods_but_Hartree–Fock": {"spread_in_%_of_r²SCAN's_distance": 3.3, "against_ZBL": "all stop the atoms closer together"}}, {"energy_eV": 30, "distance_Å": {"r²SCAN": 1.409, "LDA": 1.39, "PBE0": 1.412, "ωB97M-V": 1.413, "Hartree–Fock": 1.442, "MP2": 1.415, "CCSD(T)": 1.412, "ZBL": 1.467, "Kr–C": 1.407, "Molière": 1.469}, "formulas'_errors_in_%_of_r²SCAN's_distance": {"ZBL": 4.1, "Kr–C": -0.1, "Molière": 4.2}, "of_the_methods_but_Hartree–Fock": {"spread_in_%_of_r²SCAN's_distance": 1.8, "against_ZBL": "all stop the atoms closer together"}}, {"energy_eV": 100, "distance_Å": {"r²SCAN": 1.124, "LDA": 1.114, "PBE0": 1.124, "ωB97M-V": 1.125, "Hartree–Fock": 1.14, "MP2": 1.124, "CCSD(T)": 1.126, "ZBL": 1.133, "Kr–C": 1.105, "Molière": 1.177}, "formulas'_errors_in_%_of_r²SCAN's_distance": {"ZBL": 0.8, "Kr–C": -1.7, "Molière": 4.7}, "of_the_methods_but_Hartree–Fock": {"spread_in_%_of_r²SCAN's_distance": 1.1, "against_ZBL": "all stop the atoms closer together"}}, {"energy_eV": 300, "distance_Å": {"r²SCAN": 0.857, "LDA": 0.853, "PBE0": 0.857, "ωB97M-V": 0.858, "Hartree–Fock": 0.864, "ZBL": 0.867, "Kr–C": 0.852, "Molière": 0.923}, "formulas'_errors_in_%_of_r²SCAN's_distance": {"ZBL": 1.2, "Kr–C": -0.6, "Molière": 7.6}, "of_the_methods_but_Hartree–Fock": {"spread_in_%_of_r²SCAN's_distance": 0.5, "against_ZBL": "all stop the atoms closer together"}}, {"energy_eV": 1000, "distance_Å": {"r²SCAN": 0.612, "LDA": 0.611, "PBE0": 0.612, "ωB97M-V": 0.613, "Hartree–Fock": 0.614, "ZBL": 0.619, "Kr–C": 0.61, "Molière": 0.663}, "formulas'_errors_in_%_of_r²SCAN's_distance": {"ZBL": 1.0, "Kr–C": -0.4, "Molière": 8.3}, "of_the_methods_but_Hartree–Fock": {"spread_in_%_of_r²SCAN's_distance": 0.3, "against_ZBL": "all stop the atoms closer together"}}, {"energy_eV": 3000, "distance_Å": {"r²SCAN": 0.4329, "LDA": 0.4322, "PBE0": 0.4328, "ωB97M-V": 0.433, "Hartree–Fock": 0.4334, "ZBL": 0.4322, "Kr–C": 0.4275, "Molière": 0.4539}, "formulas'_errors_in_%_of_r²SCAN's_distance": {"ZBL": -0.2, "Kr–C": -1.2, "Molière": 4.8}, "of_the_methods_but_Hartree–Fock": {"spread_in_%_of_r²SCAN's_distance": 0.2, "against_ZBL": "they disagree on the sign"}}]}, "momentum_transfer_cross_section": {"about": "The classical scattering integral of 1 − cos θ over the impact area, at that energy in the centre-of-mass frame, by our own quadrature. A calculated curve counts only where it's positive, so the pair's attraction is left out. The nuclear stopping is the energy that the moving atom loses to one at rest, integrated over the impact area, and so is that area times half its loss in a head-on collision. It's for the elements' mean masses, and leaves out electronic stopping.", "values": [{"energy_eV": 100, "area_Å²": {"r²SCAN": 4.61, "LDA": 4.53, "PBE0": 4.61, "ωB97M-V": 4.62, "Hartree–Fock": 4.73, "MP2": 4.6, "CCSD(T)": 4.63, "ZBL": 4.71, "Kr–C": 4.46, "Molière": 4.98}, "formulas'_errors_in_%_of_r²SCAN's_area": {"ZBL": 2.2, "Kr–C": -3.3, "Molière": 8.1}, "nuclear_stopping": {"Cr on Sb": {"energy_in_the_laboratory_eV": 143, "eV_Å²": {"r²SCAN": 276.0, "ZBL": 282.0}}, "Sb on Cr": {"energy_in_the_laboratory_eV": 334, "eV_Å²": {"r²SCAN": 646.0, "ZBL": 660.0}}}}, {"energy_eV": 300, "area_Å²": {"r²SCAN": 2.82, "LDA": 2.79, "PBE0": 2.82, "ωB97M-V": 2.83, "Hartree–Fock": 2.87, "ZBL": 2.84, "Kr–C": 2.73, "Molière": 3.17}, "formulas'_errors_in_%_of_r²SCAN's_area": {"ZBL": 0.4, "Kr–C": -3.3, "Molière": 12.1}, "nuclear_stopping": {"Cr on Sb": {"energy_in_the_laboratory_eV": 428, "eV_Å²": {"r²SCAN": 507.0, "ZBL": 509.0}}, "Sb on Cr": {"energy_in_the_laboratory_eV": 1003, "eV_Å²": {"r²SCAN": 1190.0, "ZBL": 1190.0}}}}, {"energy_eV": 1000, "area_Å²": {"r²SCAN": 1.46, "LDA": 1.45, "PBE0": 1.46, "ωB97M-V": 1.46, "Hartree–Fock": 1.47, "ZBL": 1.5, "Kr–C": 1.46, "Molière": 1.73}, "formulas'_errors_in_%_of_r²SCAN's_area": {"ZBL": 2.7, "Kr–C": -0.4, "Molière": 18.2}, "nuclear_stopping": {"Cr on Sb": {"energy_in_the_laboratory_eV": 1427, "eV_Å²": {"r²SCAN": 875.0, "ZBL": 898.0}}, "Sb on Cr": {"energy_in_the_laboratory_eV": 3342, "eV_Å²": {"r²SCAN": 2050.0, "ZBL": 2100.0}}}}, {"energy_eV": 3000, "area_Å²": {"r²SCAN": 0.766, "LDA": 0.763, "PBE0": 0.766, "ωB97M-V": 0.766, "Hartree–Fock": 0.768, "ZBL": 0.766, "Kr–C": 0.748, "Molière": 0.869}, "formulas'_errors_in_%_of_r²SCAN's_area": {"ZBL": 0.0, "Kr–C": -2.4, "Molière": 13.4}, "nuclear_stopping": {"Cr on Sb": {"energy_in_the_laboratory_eV": 4281, "eV_Å²": {"r²SCAN": 1380.0, "ZBL": 1370.0}}, "Sb on Cr": {"energy_in_the_laboratory_eV": 10025, "eV_Å²": {"r²SCAN": 3220.0, "ZBL": 3220.0}}}}]}, "electronic_states": {"about": "In r²SCAN. The screening is the energy as a share of the bare nuclei's repulsion. The spin is the excess of electrons with one spin over those with the other, or 2S. Where S² is well over S(S + 1), the determinant mixes several spin states, and its spin needn't be the true ground state's. Other methods' spins are given where their lowest configuration's differs. A dipole is positive if the second atom's end is. The next configuration's energy is over the lowest's, and is given only where one that was run lies within 1 eV. It has to differ in its numbers of σ, π, δ or φ electrons, or of doubly filled orbitals.", "values": [{"distance_Å": 0.3, "screening": 0.134, "electrons": "29 σ, 32 π, 12 δ, 2 φ", "S²": 1.76, "highest_filled_level_eV": -4.29, "dipole_D": 1.45, "next_configuration_eV": 0.14, "starts_tried": 8}, {"distance_Å": 0.35, "screening": 0.105, "electrons": "30 σ, 32 π, 12 δ, 1 φ", "S²": 0.75, "highest_filled_level_eV": -4.81, "dipole_D": 2.01, "starts_tried": 12}, {"distance_Å": 0.4, "screening": 0.0844, "electrons": "31 σ, 32 π, 12 δ", "S²": 0.76, "highest_filled_level_eV": -4.73, "dipole_D": 0.19, "starts_tried": 11}, {"distance_Å": 0.45, "screening": 0.0688, "electrons": "30 σ, 33 π, 12 δ", "spin": 3, "S²": 3.77, "highest_filled_level_eV": -4.8, "dipole_D": -0.41, "next_configuration_eV": 0.39, "starts_tried": 17}, {"distance_Å": 0.5, "screening": 0.0563, "electrons": "31 σ, 32 π, 12 δ", "S²": 0.76, "highest_filled_level_eV": -5.27, "dipole_D": -0.57, "starts_tried": 14}, {"distance_Å": 0.6, "screening": 0.0366, "electrons": "31 σ, 32 π, 12 δ", "S²": 0.76, "highest_filled_level_eV": -4.42, "dipole_D": 0.18, "starts_tried": 14}, {"distance_Å": 0.7, "screening": 0.0246, "electrons": "31 σ, 32 π, 12 δ", "S²": 0.78, "highest_filled_level_eV": -4.2, "dipole_D": 0.77, "next_configuration_eV": 0.77, "starts_tried": 14}, {"distance_Å": 0.8, "screening": 0.0175, "electrons": "30 σ, 33 π, 12 δ", "S²": 0.76, "highest_filled_level_eV": -3.65, "dipole_D": -2.81, "next_configuration_eV": 0.38, "starts_tried": 16}, {"distance_Å": 0.9, "screening": 0.0128, "electrons": "30 σ, 33 π, 12 δ", "S²": 0.86, "highest_filled_level_eV": -5.24, "dipole_D": -3.49, "next_configuration_eV": 0.39, "starts_tried": 18}, {"screening": 0.00946, "electrons": "30 σ, 33 π, 12 δ", "S²": 1.13, "highest_filled_level_eV": -4.6, "dipole_D": -3.43, "spin_in_other_methods": {"Hartree–Fock": 3}, "next_configuration_eV": 0.54, "starts_tried": 18}, {"distance_Å": 1.1, "screening": 0.00691, "electrons": "30 σ, 33 π, 12 δ", "S²": 1.16, "highest_filled_level_eV": -4.2, "dipole_D": -2.43, "spin_in_other_methods": {"Hartree–Fock": 3}, "next_configuration_eV": 0.05, "starts_tried": 23}, {"distance_Å": 1.2, "screening": 0.00494, "electrons": "31 σ, 34 π, 10 δ", "spin": 5, "S²": 8.77, "highest_filled_level_eV": -4.89, "dipole_D": -1.38, "next_configuration_eV": 0.09, "starts_tried": 47}, {"distance_Å": 1.3, "screening": 0.00351, "electrons": "31 σ, 34 π, 10 δ", "spin": 5, "S²": 8.77, "highest_filled_level_eV": -4.42, "dipole_D": -1.2, "next_configuration_eV": 0.32, "starts_tried": 39}, {"distance_Å": 1.4, "screening": 0.00248, "electrons": "32 σ, 33 π, 10 δ", "spin": 5, "S²": 8.85, "highest_filled_level_eV": -4.15, "dipole_D": -0.29, "spin_in_other_methods": {"LDA": 3}, "next_configuration_eV": 0.31, "starts_tried": 34}, {"distance_Å": 1.5, "screening": 0.00173, "electrons": "32 σ, 33 π, 10 δ", "spin": 5, "S²": 8.86, "highest_filled_level_eV": -3.93, "dipole_D": -0.84, "spin_in_other_methods": {"LDA": 3, "ωB97M-V": 3, "CCSD(T)": 3}, "next_configuration_eV": 0.16, "starts_tried": 36}, {"distance_Å": 1.6, "screening": 0.00119, "electrons": "33 σ, 32 π, 10 δ", "spin": 3, "S²": 4.04, "highest_filled_level_eV": -4.18, "dipole_D": -1.23, "spin_in_other_methods": {"Hartree–Fock": 5}, "next_configuration_eV": 0.1, "starts_tried": 36}, {"distance_Å": 1.8, "screening": 0.000464, "electrons": "33 σ, 32 π, 10 δ", "spin": 3, "S²": 4.26, "highest_filled_level_eV": -4.6, "dipole_D": -2.62, "next_configuration_eV": 0.79, "starts_tried": 27}, {"distance_Å": 2.0, "screening": 7.24e-05, "electrons": "33 σ, 32 π, 10 δ", "spin": 3, "S²": 4.64, "highest_filled_level_eV": -5.02, "dipole_D": -3.25, "starts_tried": 27}, {"distance_Å": 2.2, "screening": -0.000127, "electrons": "33 σ, 32 π, 10 δ", "spin": 3, "S²": 5.02, "highest_filled_level_eV": -5.27, "dipole_D": -3.56, "next_configuration_eV": 0.86, "starts_tried": 27}, {"distance_Å": 2.4, "screening": -0.000217, "electrons": "33 σ, 32 π, 10 δ", "spin": 3, "S²": 5.34, "highest_filled_level_eV": -5.14, "dipole_D": -3.65, "next_configuration_eV": 0.66, "starts_tried": 27}]}, "convergence_with_the_basis": [{"distance_Å": 0.45, "r²SCAN_eV": {"double_zeta": 2737.1, "triple_zeta": 2694.4, "quadruple_zeta": 2687.5}, "triple_over_quadruple_in_%": 0.3}, {"distance_Å": 0.9, "r²SCAN_eV": {"double_zeta": 256.6, "triple_zeta": 251.2, "quadruple_zeta": 250.3}, "triple_over_quadruple_in_%": 0.4}, {"distance_Å": 1.4, "r²SCAN_eV": {"double_zeta": 31.45, "triple_zeta": 31.22, "quadruple_zeta": 31.16}, "triple_over_quadruple_in_%": 0.2}, {"distance_Å": 1.8, "r²SCAN_eV": {"double_zeta": 4.499, "triple_zeta": 4.545, "quadruple_zeta": 4.521}, "triple_over_quadruple_in_%": 0.5}], "against_VASP": {"about": "How close VASP's PAW files can come. These are other runs than those above: r²SCAN without spin and with Fermi smearing of 0.3 eV, for the pair and its atoms, so that both codes treat spin and occupations alike. The values are free energies. VASP had its PBE-made files, a cubic box of 11 Å and the stated cutoff. Its error is against PySCF with all electrons, and includes those of its frozen cores, its overlapping spheres, its cutoff and its box, and that of PySCF's basis. The box's reached 3.5% in tests with Cs, at 3 eV. VASP's error is given as a percentage only where the all-electron repulsion is over 3 eV. A null is a run that didn't converge or finish, as VASP's may not where its spheres overlap far.", "values": [{"distance_Å": 0.9, "all_electrons_eV": 245.6, "VASP_eV": {"Cr and Sb at 400 eV": 24.57, "Cr_pv and Sb at 400 eV": 49.28, "Cr_sv_GW and Sb_sv_GW at 900 eV": 287.4}, "error_in_%": {"Cr and Sb at 400 eV": -90.0, "Cr_pv and Sb at 400 eV": -79.9, "Cr_sv_GW and Sb_sv_GW at 900 eV": 17.0}}, {"distance_Å": 1.0, "all_electrons_eV": 161.2, "VASP_eV": {"Cr and Sb at 400 eV": 19.42, "Cr_pv and Sb at 400 eV": 35.8, "Cr_sv_GW and Sb_sv_GW at 900 eV": 173.2}, "error_in_%": {"Cr and Sb at 400 eV": -88.0, "Cr_pv and Sb at 400 eV": -77.8, "Cr_sv_GW and Sb_sv_GW at 900 eV": 7.4}}, {"distance_Å": 1.1, "all_electrons_eV": 104.9, "VASP_eV": {"Cr and Sb at 400 eV": 17.18, "Cr_pv and Sb at 400 eV": 29.49, "Cr_sv_GW and Sb_sv_GW at 900 eV": 106.8}, "error_in_%": {"Cr and Sb at 400 eV": -83.6, "Cr_pv and Sb at 400 eV": -71.9, "Cr_sv_GW and Sb_sv_GW at 900 eV": 1.8}}, {"distance_Å": 1.2, "all_electrons_eV": 67.48, "VASP_eV": {"Cr and Sb at 400 eV": 15.75, "Cr_pv and Sb at 400 eV": 25.54, "Cr_sv_GW and Sb_sv_GW at 900 eV": 67.69}, "error_in_%": {"Cr and Sb at 400 eV": -76.7, "Cr_pv and Sb at 400 eV": -62.2, "Cr_sv_GW and Sb_sv_GW at 900 eV": 0.3}}, {"distance_Å": 1.3, "all_electrons_eV": 42.95, "VASP_eV": {"Cr and Sb at 400 eV": 14.03, "Cr_pv and Sb at 400 eV": 21.62, "Cr_sv_GW and Sb_sv_GW at 900 eV": 43.15}, "error_in_%": {"Cr and Sb at 400 eV": -67.3, "Cr_pv and Sb at 400 eV": -49.7, "Cr_sv_GW and Sb_sv_GW at 900 eV": 0.5}}, {"distance_Å": 1.4, "all_electrons_eV": 27.17, "VASP_eV": {"Cr and Sb at 400 eV": 11.63, "Cr_pv and Sb at 400 eV": 17.13, "Cr_sv_GW and Sb_sv_GW at 900 eV": 27.22}, "error_in_%": {"Cr and Sb at 400 eV": -57.2, "Cr_pv and Sb at 400 eV": -36.9, "Cr_sv_GW and Sb_sv_GW at 900 eV": 0.2}}, {"distance_Å": 1.5, "all_electrons_eV": 16.61, "VASP_eV": {"Cr and Sb at 400 eV": 8.661, "Cr_pv and Sb at 400 eV": 12.32, "Cr_sv_GW and Sb_sv_GW at 900 eV": 16.58}, "error_in_%": {"Cr and Sb at 400 eV": -47.9, "Cr_pv and Sb at 400 eV": -25.8, "Cr_sv_GW and Sb_sv_GW at 900 eV": -0.2}}, {"distance_Å": 1.6, "all_electrons_eV": 9.301, "VASP_eV": {"Cr and Sb at 400 eV": 5.52, "Cr_pv and Sb at 400 eV": 7.694, "Cr_sv_GW and Sb_sv_GW at 900 eV": 9.271}, "error_in_%": {"Cr and Sb at 400 eV": -40.7, "Cr_pv and Sb at 400 eV": -17.3, "Cr_sv_GW and Sb_sv_GW at 900 eV": -0.3}}, {"distance_Å": 1.8, "all_electrons_eV": 0.919, "VASP_eV": {"Cr and Sb at 400 eV": 0.191, "Cr_pv and Sb at 400 eV": 0.727, "Cr_sv_GW and Sb_sv_GW at 900 eV": 0.921}}, {"distance_Å": 2.0, "all_electrons_eV": -2.602, "VASP_eV": {"Cr and Sb at 400 eV": -2.762, "Cr_pv and Sb at 400 eV": -2.614, "Cr_sv_GW and Sb_sv_GW at 900 eV": -2.583}}, {"distance_Å": 2.2, "all_electrons_eV": -3.759, "VASP_eV": {"Cr and Sb at 400 eV": -3.804, "Cr_pv and Sb at 400 eV": -3.719, "Cr_sv_GW and Sb_sv_GW at 900 eV": -3.731}}]}, "run_times": ["a free atom's levels in PySCF, in r²SCAN and then Hartree–Fock, to choose its frozen core, 2 runs (1 atoms): 7 to 17 s each on 16 vCPUs (AMD EPYC).", "all-electron runs of a free atom in PySCF: a search of its configurations in r²SCAN, and then LDA, PBE0, ωB97M-V, Hartree–Fock, MP2 and CCSD(T), 2 runs (1 atoms): 27 to 137 s each on 16 vCPUs (AMD EPYC, Intel Xeon).", "all-electron runs of the pair at each distance in PySCF: a search of its configurations in r²SCAN, and then LDA, PBE0, ωB97M-V, Hartree–Fock, MP2 and CCSD(T) (2 atoms): 5,560 s on 32 vCPUs (AMD EPYC).", "a search of the pair's configurations, in all-electron Hartree–Fock in PySCF (2 atoms): 2,780 s on 16 vCPUs (AMD EPYC).", "all-electron runs of a free atom in PySCF, from each high-spin filling of its s and d orbitals: r²SCAN, LDA, PBE0, ωB97M-V, Hartree–Fock, MP2 and CCSD(T) (1 atoms): 72 s on 16 vCPUs (Intel Xeon).", "all-electron r²SCAN single points without spin in PySCF, of the pair and its atoms (2 atoms): 239 s on 16 vCPUs (AMD EPYC)."]}